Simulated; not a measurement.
{"formula": "CaNiCuSi2", "space_group": "I-4m2", "property": "orbital make-up of the electronic states", "method": {"name": "r²SCAN, with Löwdin's projections of the states", "program": "our DFT code", "known_error": "In our tests on 61 crystals, our DFT code and VASP agreed within 0.05 eV on a centre and 1 point on a share nine times in ten, but another choice of orbitals often changes a share by 10 to 60% of itself, and typically moves a centre by 0.1 eV, or by 0.3 for an early metal's d and 0.7 for a metal's p."}, "notes": ["Our DFT code projects the states on free atoms' orbitals, made orthogonal by Löwdin's method, and our own script averages over energy, so counts and shares are approximate.", "A shell's centre is the mean energy of the middle 80% of its filled states, over all its element's atoms, and its marks are the means around their 10% and 90% points. Its count includes its share of the bonds, so a formally empty shell has one too.", "Energies are from the Fermi level, and states are counted down to −12 eV, or −17 for Si 3p. A shell may have gaps between its marks, so its centre is a mean and needn't be a level. Weight in a distant band can pull a mark far out, and the centre too.", "Densities of states are of both spins, and are converged to about 5%, except beside narrow peaks and in dips. Those at the Fermi level are averaged over about 0.1 eV, so beside a steep edge they take in its tail.", "The rest of the states lies in shells that aren't named, such as most elements' outer s, or in no orbital, as between the atoms. Most metals' empty p shells aren't projected on, so their neighbours' counts and shares take in part of that weight.", "The empty d shell of Ca is projected on for the shares, and not for the counts.", "The d shell of Ca is wide enough to take in part of the neighbours' states, so its weight at the Fermi level can be too high."], "values": {"filled_shells": {"Ni 3d": {"electrons_per_atom": 8.9, "centre_eV": -2.1, "lower_mark_eV": -3.4, "upper_mark_eV": -0.8}, "Cu 3d": {"electrons_per_atom": 9.7, "centre_eV": -3.85, "lower_mark_eV": -4.8, "upper_mark_eV": -2.5}, "Si 3p": {"electrons_per_atom": 3.4, "centre_eV": -3.29, "lower_mark_eV": -6.3, "upper_mark_eV": -0.6}}, "states_at_the_fermi_level_per_eV_per_atom": 0.48, "mean_states_per_eV_per_atom_in_ranges_from_the_fermi_level": {"−1.5 to 0 eV": 0.65, "−0.3 to 0 eV": 0.51, "0 to 0.3 eV": 0.42, "0 to 1.5 eV": 0.31}, "shares_at_the_fermi_level_percent": {"Si 3p": 37, "Ni 3d": 29, "Ca 3d": 16, "Cu 3d": 6, "the rest": 12}, "states_at_the_fermi_level_per_eV_per_atom_of_its_element": {"Ca 3d": 0.39, "Ni 3d": 0.7, "Cu 3d": 0.15, "Si 3p": 0.44}}, "structure": {"cell": {"a": 4.012, "c": 9.668}, "sites": [["Ca", "2a", 0, 0, 0], ["Ni", "2c", 0, 0.5, 0.25], ["Cu", "2d", 0, 0.5, 0.75], ["Si", "4e", 0, 0, 0.3738]], "relaxed_in": "r²SCAN", "starting_structure": "a calculated one from the Open Quantum Materials Database"}, "ground_state": {"method": "r²SCAN", "program": "our DFT code", "energy_above_hull_meV_per_atom": 19, "magnetic_order": "none"}, "notes_on_the_results": {"notes": ["Within 1.5 eV of the Fermi level the density of states, per eV and atom and averaged over about 0.1 eV, is highest (0.90) at −1.25 eV. It stays above half of that from −1.43 to +0.08 eV. Within 1.5 eV of the Fermi level it is lowest (0.19) at the upper end of that range."]}, "run_times": {"this_property": ["Our DFT code, r²SCAN single point with density of states, 2 runs (5 atoms, 10×10×10 k-mesh, 18×18×18 k-mesh for the density of states): 59 s each on 4 vCPUs (AMD EPYC).", "Of these, the runs added for the analysis of the shells (methods run: r²SCAN) used 3.9 vCPU-minutes.", "Of these, the runs added for the analysis of the Fermi level (methods run: r²SCAN) used 3.9 vCPU-minutes.", "A calculation may also rest on runs that weren't added for it."]}}